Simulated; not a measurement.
{"formula": "BaCo2Al9", "space_group": "P6/mmm", "property": "electric field gradients and quadrupole couplings", "method": {"name": "r²SCAN", "program": "dft", "known_error": "In our tests on 74 crystals, 83 quadrupole couplings of various elements lay typically 10% from the measured ones, and within 25% four times in five, though small ones can be far off."}, "notes": ["The gradients are for atoms at rest. Vzz is the tensor's principal value of largest size. A coupling is the size of eQVzz/h, for the isotope's tabulated quadrupole moment Q (Stone, IAEA, INDC(NDS)-0833, 2021). A site's number counts its element's sites in the structure's order."], "caution": "Some of these results are doubtful; see the notes after them.", "structure": {"cell": {"a": 7.882, "c": 3.949}, "sites": [["Ba", "1a", 0, 0, 0], ["Co", "2c", "1/3", "2/3", 0], ["Al", "3f", 0.5, 0, 0], ["Al", "6m", 0.2168, 0.4336, 0.5]], "relaxed_in": "r²SCAN", "starting_structure": "a calculated one, made by putting other elements into a structure from the Materials Project or the Crystallography Open Database and relaxing it with the learned potential PET-OMat"}, "values": {"sites": {"Ba": {"Vzz_1e21_V_per_m2": -0.56, "asymmetry": 0.0, "isotope": "137Ba", "quadrupole_coupling_size_MHz": 3.18, "highest_NQR_line_MHz": 1.59}, "Co": {"Vzz_1e21_V_per_m2": -2.77, "asymmetry": 0.0, "isotope": "59Co", "quadrupole_coupling_size_MHz": 28.1, "highest_NQR_line_MHz": 6.02}, "Al1": {"Vzz_1e21_V_per_m2": -5.86, "asymmetry": 0.35, "Vzz_axis": "at right angles to c (towards a neighbouring Co)", "isotope": "27Al", "quadrupole_coupling_size_MHz": 20.8, "highest_NQR_line_MHz": 6.1}, "Al2": {"Vzz_1e21_V_per_m2": 1.12, "asymmetry": 0.54, "Vzz_axis": "at right angles to c", "isotope": "27Al", "quadrupole_coupling_size_MHz": 3.99, "highest_NQR_line_MHz": 1.14}}}, "ground_state": {"method": "r²SCAN", "program": "dft", "energy_above_hull_meV_per_atom": 0, "magnetic_order": "none"}, "notes_on_the_results": {"notes": ["By Löwdin's projections, Al1's p orbital along the axis of Vzz holds 0.87 electrons, and the two across it 0.63 each on average; Al2's p orbital along the axis of Vzz holds 0.70 electrons, and the two across it 0.76 each on average. These counts move charge from anions to cations, so they compare only between sites with like neighbours, and to about 0.03 electron. In our tests such counts followed large changes of a gradient, but not always those of about 10%.", "At Ba and Co, a coarser mesh of k-points may change the gradient by up to a quarter, or by 0.04 × 10²¹ V/m² where it is small."]}, "run_times": {"this_property": ["r²SCAN single point with electric field gradients (12 atoms, 1,024 k-points): 8 s on 16 vCPUs (AMD EPYC).", "r²SCAN single point with electric field gradients (12 atoms, 637 k-points): 18 s on 4 vCPUs (AMD EPYC).", "r²SCAN single point (12 atoms, 637 k-points): 22 s on 4 vCPUs (AMD EPYC).", "Together these used 4.8 vCPU-minutes."]}}